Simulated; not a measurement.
{"material": "amorphous SiO₂/largely crystalline HfO₂ with an oxide layer of 75% Tc and 25% Ba", "family": "dipole layers between amorphous silica and largely crystalline hafnia", "design": {"dopant": "Tc", "codopant": "Ba", "share": 25}, "added_cations_1e14_per_cm2": {"Ba": 1.81, "Tc": 5.44}, "method": "Learned potentials made this structure. NEP89 quenched the two films, and PET-MAD relaxed them, and then, with every mass set to 25 u, melted the middle of the stack at 5000 K, held it at 3200 K for 4.5 ps, cooled it to 1400 K in 9 ps and then to 100 K, and relaxed it. r²SCAN at 500 eV (PAW, Γ point, dipole correction) then relaxed it for up to 12 steps, towards 0.12 eV/Å. Atoms tagged 0 stayed where the potentials put them, and those tagged 2 moved as one body. The undoped stacks' and crystalline oxides' values were calculated beforehand in the DFT code, with the same PAW files. A threshold shift is the vacuum step of a blank, which is the same stack with a layer of HfO₂, less this stack's. In trials with Tc alone, no chain of bonds joined the silica to the hafnia in 8 of 11 cells. The shift of such a cell is that of two separate faces with the oxide between them, and not of a bonded gate stack.", "check_against_measurements": "This method missed its check: for six elements, differences between mean shifts were 0.32 V off, where 0.25 was allowed and predicting no change gives 0.44. That supports a large change's direction, and not its size. The other quantities are unchecked. No measured shift was compared for Ba. No measured shift was compared for Tc.", "limits": "There is no silicon channel, gate metal or fixed charge, and the layer was put at the interface by hand. The potentials have no explicit long-range electrostatics. PET-MAD's energies favour large dipoles more than r²SCAN's do, so it probably exaggerates differences between layers. The slab's free faces can set its gap. The melt's height is fixed by an assumed volume for each oxide, which the added thickness mostly repeats.", "note": "This is one small glass. Its step scatters from glass to glass by 0.6 to 1.2 V, depending on the layer, so only the mean of many is a prediction. A state's shares are as the DFT code divides it among the atoms, and another division would give other shares.", "zero_of_the_shifts": "The blank only adds HfO₂ to HfO₂, which should shift nothing, yet its vacuum step lies 0.26 ± 0.05 V from that of the stack with no layer, for an unknown cause. So the zero of these shifts is unsure by about that much, and those from the blank were mostly more negative than the measured ones.", "r2SCAN": {"vacuum_step_hafnia_less_silica_eV": -0.854, "slab_gap_eV": 1.023, "highest_filled_state_shares": {"Si": 0.0, "O": 0.95, "Hf": 0.05, "Tc": 0.0, "Ba": 0.0}, "lowest_empty_state_shares": {"Si": 0.0, "O": 0.44, "Hf": 0.02, "Tc": 0.53, "Ba": 0.01}, "threshold_shift_V": -0.672, "largest_force_left_eV_per_angstrom": 0.063, "dopants": {"Ba": {"effective_coordination_number": 6.7, "oxygen_bond_angstrom": 2.782, "share_of_its_oxygens_on_Si": 0.0, "share_of_its_oxygens_on_Hf": 0.5}, "Tc": {"effective_coordination_number": 4.12, "oxygen_bond_angstrom": 1.742, "share_of_its_oxygens_on_Si": 0.0, "share_of_its_oxygens_on_Hf": 0.46}}, "Si_O_Si_bridges": 48, "oxygens_on_one_Si": 0, "O_O_bonds": 0}, "structure_from_the_learned_potentials": {"cell_angstrom": [10.5, 10.5, 32.0], "elements": "Si Si O O Si O Si O Si Si O O O O O O Si O O Si O O Si O O O O O Si O O O O Si O O Si Si O O Si O Si Si O O Si Si O O O O O O Si O O O O O O O Si O O Si O Si Si O O Si O O O Hf Hf O Hf Hf O Hf Hf O O O O O O Hf O O O O O O O O O Hf Hf O O O Hf Hf O O O Hf O O O O Hf O Hf O O Hf Hf O Hf Hf Hf Hf O O O O O Hf O Hf O O O O O Hf O O O Hf O Tc Tc Ba Ba O O O O O Tc O O O O Tc O O O O Tc O Tc O O O O O O O O", "tags": "1010111100011110001000011011000000011001111000111010100111000110000100011122122211121221221112212221211211121222212111221211212111222211212111221111111111111111111111111111111", "positions_angstrom": [[0.825, 4.028, 12.004], [3.743, 7.962, 6.317], [9.584, 7.849, 12.843], [6.683, 7.696, 8.212], [9.246, 6.424, 12.086], [1.216, 7.815, 9.65], [6.255, 9.611, 12.191], [2.714, 5.628, 9.372], [7.82, 4.75, 7.37], [2.595, 2.684, 7.646], [5.491, 1.182, 6.483], [2.549, 0.782, 12.71], [4.995, 5.465, 12.652], [5.216, 0.188, 12.895], [6.055, 9.838, 10.572], [7.615, 5.301, 8.888], [2.109, 6.927, 8.626], [10.08, 1.79, 8.483], [6.074, 6.724, 10.595], [6.416, 6.373, 9.096], [4.412, 10.348, 8.445], [3.906, 3.559, 7.966], [4.159, 0.345, 6.909], [7.841, 9.872, 12.53], [5.913, 8.082, 12.702], [9.396, 4.462, 7.207], [4.311, 2.793, 12.774], [4.252, 1.187, 10.7], [6.806, 7.455, 6.6], [1.114, 6.364, 7.494], [6.284, 1.548, 8.98], [2.072, 2.208, 9.083], [2.573, 7.153, 5.465], [4.028, 4.717, 9.086], [5.128, 5.672, 8.434], [0.376, 3.597, 10.477], [10.091, 8.03, 9.737], [6.64, 1.864, 7.414], [7.368, 5.939, 6.344], [2.395, 4.516, 12.161], [0.966, 1.085, 12.407], [10.312, 5.233, 12.457], [9.387, 9.388, 12.287], [9.496, 8.738, 6.672], [3.752, 9.564, 6.017], [1.523, 3.654, 6.973], [4.079, 1.231, 12.312], [0.594, 2.172, 9.694], [4.45, 4.106, 10.512], [0.493, 5.216, 5.277], [7.698, 6.038, 12.483], [6.892, 3.44, 7.137], [0.66, 2.636, 12.881], [9.544, 8.254, 8.233], [1.056, 6.641, 5.902], [9.418, 6.74, 10.486], [9.696, 9.289, 10.683], [0.649, 1.03, 10.82], [3.296, 7.754, 7.881], [2.926, 1.389, 6.756], [8.011, 1.134, 7.017], [10.445, 10.437, 12.989], [4.022, 4.248, 12.072], [10.473, 7.84, 5.72], [5.292, 7.533, 5.984], [9.605, 1.288, 6.989], [10.063, 10.273, 6.607], [5.275, 0.464, 9.677], [0.107, 3.94, 6.269], [7.954, 8.522, 6.13], [10.096, 2.412, 5.88], [6.161, 6.542, 12.19], [5.632, 2.276, 23.061], [0.48, 9.299, 23.068], [1.85, 4.039, 24.906], [8.57, 0.538, 26.288], [6.941, 2.244, 21.46], [4.568, 7.544, 24.713], [3.323, 0.54, 26.297], [5.984, 2.29, 25.187], [10.07, 5.692, 17.699], [1.746, 9.297, 21.446], [9.102, 4.382, 19.181], [9.82, 4.043, 24.702], [3.139, 2.259, 22.553], [9.819, 0.541, 24.706], [4.619, 2.294, 26.664], [3.21, 9.264, 22.872], [4.569, 0.544, 24.71], [0.736, 5.79, 25.188], [2.516, 4.016, 21.153], [7.806, 3.944, 17.416], [8.429, 2.362, 22.895], [9.818, 7.542, 24.703], [1.849, 7.542, 24.908], [5.726, 9.3, 23.06], [9.867, 2.293, 26.662], [7.427, 9.291, 26.712], [7.426, 5.786, 26.717], [7.014, 9.338, 21.462], [5.984, 9.29, 25.19], [6.933, 9.574, 19.202], [2.251, 2.178, 19.384], [2.176, 2.291, 26.723], [9.552, 7.553, 22.58], [9.613, 0.611, 22.616], [3.191, 5.83, 22.709], [2.177, 9.291, 26.722], [0.493, 2.317, 23.102], [3.321, 7.541, 26.299], [7.098, 0.54, 24.896], [4.569, 4.048, 24.712], [1.849, 0.541, 24.909], [2.915, 0.468, 21.05], [0.736, 2.29, 25.191], [7.02, 6.604, 16.694], [6.956, 5.848, 21.236], [8.185, 0.564, 21.142], [9.868, 9.287, 26.662], [8.572, 7.537, 26.289], [9.696, 3.987, 22.492], [7.425, 2.288, 26.711], [4.311, 0.507, 22.598], [4.366, 7.522, 22.588], [0.735, 9.29, 25.191], [1.693, 5.952, 21.244], [7.099, 4.04, 24.897], [8.474, 9.317, 22.912], [8.237, 3.784, 20.887], [5.69, 5.801, 23.057], [7.095, 7.538, 24.904], [3.321, 4.04, 26.298], [9.868, 5.788, 26.659], [8.572, 4.038, 26.287], [0.497, 5.739, 22.981], [8.448, 5.727, 22.618], [4.618, 5.791, 26.674], [5.683, 4.075, 21.145], [2.176, 5.791, 26.718], [4.26, 4.089, 22.576], [2.967, 7.62, 20.975], [5.669, 0.534, 21.116], [4.62, 9.293, 26.668], [5.982, 5.788, 25.195], [1.738, 9.006, 19.129], [10.37, 1.589, 16.891], [10.374, 5.927, 15.964], [9.191, 8.126, 18.634], [2.898, 3.901, 17.47], [4.425, 8.091, 18.699], [4.607, 0.629, 18.349], [8.226, 7.722, 21.009], [0.557, 0.509, 21.13], [7.713, 5.79, 19.311], [6.287, 0.569, 18.482], [5.756, 7.537, 21.132], [2.512, 7.62, 16.915], [10.432, 5.147, 20.454], [6.893, 0.599, 16.919], [6.476, 5.026, 17.03], [5.719, 4.412, 15.644], [9.372, 1.898, 15.589], [0.415, 7.689, 21.076], [10.177, 2.861, 18.109], [2.802, 7.72, 18.576], [2.303, 6.052, 19.069], [1.821, 2.152, 21.038], [1.393, 5.201, 15.59], [1.504, 1.693, 16.376], [9.992, 0.05, 17.547], [5.175, 4.989, 18.178], [6.872, 2.039, 19.232], [10.331, 7.607, 15.752], [9.16, 5.219, 15.048], [0.223, 2.875, 20.809]]}, "structure_after_r2SCAN": {"cell_angstrom": [10.5, 10.5, 32.0], "elements": "Si Si O O Si O Si O Si Si O O O O O O Si O O Si O O Si O O O O O Si O O O O Si O O Si Si O O Si O Si Si O O Si Si O O O O O O Si O O O O O O O Si O O Si O Si Si O O Si O O O Hf Hf O Hf Hf O Hf Hf O O O O O O Hf O O O O O O O O O Hf Hf O O O Hf Hf O O O Hf O O O O Hf O Hf O O Hf Hf O Hf Hf Hf Hf O O O O O Hf O Hf O O O O O Hf O O O Hf O Tc Tc Ba Ba O O O O O Tc O O O O Tc O O O O Tc O Tc O O O O O O O O", "tags": "1010111100011110001000011011000000011001111000111010100111000110000100011122122211121221221112212221211211121222212111221211212111222211212111221111111111111111111111111111111", "positions_angstrom": [[0.823, 4.032, 12.003], [3.743, 7.962, 6.317], [9.586, 7.856, 12.844], [6.683, 7.696, 8.212], [9.252, 6.432, 12.09], [1.217, 7.818, 9.649], [6.256, 9.614, 12.188], [2.713, 5.626, 9.37], [7.82, 4.75, 7.37], [2.595, 2.684, 7.646], [5.491, 1.182, 6.483], [2.548, 0.792, 12.702], [5.0, 5.465, 12.652], [5.217, 0.192, 12.894], [6.049, 9.84, 10.573], [7.615, 5.301, 8.888], [2.109, 6.927, 8.626], [10.08, 1.79, 8.483], [6.088, 6.722, 10.598], [6.416, 6.373, 9.096], [4.412, 10.348, 8.445], [3.906, 3.559, 7.966], [4.159, 0.345, 6.909], [7.84, 9.873, 12.52], [5.915, 8.086, 12.697], [9.396, 4.462, 7.207], [4.314, 2.796, 12.774], [4.254, 1.194, 10.699], [6.806, 7.455, 6.6], [1.114, 6.364, 7.494], [6.284, 1.548, 8.98], [2.072, 2.208, 9.083], [2.573, 7.153, 5.465], [4.028, 4.717, 9.086], [5.128, 5.672, 8.434], [0.379, 3.605, 10.475], [10.093, 8.031, 9.737], [6.64, 1.864, 7.414], [7.368, 5.939, 6.344], [2.396, 4.518, 12.163], [0.962, 1.093, 12.403], [10.314, 5.238, 12.469], [9.388, 9.39, 12.284], [9.496, 8.738, 6.672], [3.752, 9.564, 6.017], [1.523, 3.654, 6.973], [4.08, 1.236, 12.309], [0.594, 2.179, 9.693], [4.449, 4.107, 10.513], [0.493, 5.216, 5.277], [7.704, 6.044, 12.49], [6.892, 3.44, 7.137], [0.661, 2.642, 12.878], [9.544, 8.254, 8.233], [1.056, 6.641, 5.902], [9.421, 6.743, 10.49], [9.697, 9.289, 10.682], [0.648, 1.039, 10.818], [3.296, 7.754, 7.881], [2.926, 1.389, 6.756], [8.011, 1.134, 7.017], [10.446, 10.44, 12.981], [4.023, 4.251, 12.071], [10.473, 7.84, 5.72], [5.292, 7.533, 5.984], [9.605, 1.288, 6.989], [10.063, 10.273, 6.607], [5.274, 0.466, 9.677], [0.107, 3.94, 6.269], [7.954, 8.522, 6.13], [10.096, 2.412, 5.88], [6.168, 6.544, 12.19], [5.442, 2.329, 23.256], [0.307, 9.362, 23.256], [1.672, 4.094, 25.105], [8.392, 0.593, 26.487], [6.785, 2.301, 21.678], [4.39, 7.599, 24.912], [3.145, 0.595, 26.497], [5.806, 2.345, 25.386], [9.952, 5.694, 17.908], [1.599, 9.339, 21.654], [9.02, 4.365, 19.407], [9.643, 4.097, 24.901], [2.924, 2.282, 22.783], [9.642, 0.596, 24.905], [4.441, 2.349, 26.863], [3.041, 9.317, 23.08], [4.391, 0.599, 24.909], [0.559, 5.845, 25.387], [2.359, 4.076, 21.416], [7.622, 4.066, 17.673], [8.264, 2.413, 23.107], [9.64, 7.596, 24.902], [1.671, 7.597, 25.107], [5.554, 9.36, 23.245], [9.689, 2.348, 26.861], [7.249, 9.346, 26.911], [7.249, 5.841, 26.916], [6.857, 9.392, 21.656], [5.806, 9.345, 25.389], [6.798, 9.67, 19.379], [2.09, 2.295, 19.652], [1.998, 2.346, 26.922], [9.388, 7.608, 22.776], [9.438, 0.662, 22.827], [3.029, 5.898, 22.937], [2.0, 9.346, 26.921], [0.344, 2.381, 23.273], [3.144, 7.596, 26.499], [6.921, 0.595, 25.095], [4.391, 4.103, 24.911], [1.671, 0.596, 25.109], [2.769, 0.516, 21.221], [0.558, 2.345, 25.39], [6.996, 6.82, 17.103], [6.801, 5.89, 21.428], [8.044, 0.619, 21.344], [9.69, 9.342, 26.861], [8.395, 7.592, 26.488], [9.544, 4.051, 22.69], [7.248, 2.343, 26.91], [4.152, 0.554, 22.792], [4.217, 7.575, 22.785], [0.557, 9.345, 25.39], [1.55, 6.006, 21.453], [6.921, 4.095, 25.096], [8.294, 9.368, 23.115], [8.075, 3.846, 21.101], [5.525, 5.841, 23.237], [6.918, 7.593, 25.103], [3.144, 4.095, 26.498], [9.69, 5.843, 26.858], [8.394, 4.093, 26.486], [0.329, 5.787, 23.18], [8.282, 5.79, 22.806], [4.441, 5.846, 26.873], [5.515, 4.104, 21.356], [1.998, 5.846, 26.918], [4.089, 4.143, 22.79], [2.823, 7.673, 21.181], [5.517, 0.597, 21.314], [4.443, 9.348, 26.867], [5.804, 5.843, 25.394], [1.575, 9.027, 19.345], [10.406, 1.56, 17.109], [10.366, 5.779, 16.18], [9.062, 8.107, 18.831], [3.105, 3.916, 17.721], [4.284, 8.188, 18.925], [4.552, 0.769, 18.395], [8.079, 7.784, 21.194], [0.419, 0.58, 21.357], [7.636, 5.821, 19.505], [6.224, 0.665, 18.619], [5.615, 7.586, 21.332], [2.389, 7.656, 17.132], [10.279, 5.218, 20.668], [6.929, 0.698, 17.098], [6.372, 5.291, 17.546], [5.387, 4.72, 16.261], [9.578, 1.76, 15.672], [0.268, 7.739, 21.291], [9.979, 2.858, 18.229], [2.668, 7.767, 18.789], [2.205, 6.086, 19.287], [1.634, 2.192, 21.281], [1.407, 5.035, 15.965], [1.583, 1.71, 16.8], [10.008, 0.038, 17.781], [5.15, 5.291, 18.78], [6.767, 2.11, 19.441], [10.342, 7.42, 15.792], [9.211, 4.976, 15.27], [0.022, 2.93, 20.985]]}, "run_times": ["melt and quench of 2 cells with the learned potential PET-MAD, 64 runs (175 atoms): 2,248 to 10,662 s each on 4 vCPUs (AMD EPYC, Intel Xeon).", "r²SCAN relaxation, 127 runs (175 atoms): 218 to 2,602 s each on 16 vCPUs (AMD EPYC, Intel Xeon).", "HSE06 single point, 2 runs (175 atoms): 895 to 1,028 s each on 16 vCPUs (AMD EPYC)."]}